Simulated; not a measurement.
{"formula": "MgS2O7", "space_group": "P-1", "property": "relaxed structure and formation energy", "method": {"name": "r²SCAN", "program": "dft", "known_error": "On oxides and halides in our tests, it missed measured formation enthalpies by 0.07 eV per atom and volumes by 1% on average. Its competing phases and elements may have used one too. Put on one zero, their energies agreed within 0.13 meV per atom in nine of ten, but about one magnetic run in fifty ended in another state."}, "notes": ["A learned potential took the relaxation's first steps, and DFT finished it. No distortion of lower symmetry was looked for, except any that an order of spins or orbitals brings, so the crystal may be unstable against one.", "The hull is built from a list of measured and predicted phases of these elements, in the same method. Most of those were relaxed by a learned potential and then loosely by DFT, which in a few left the potential's cell as it was.", "A label such as Mg1 counts that element's sites, in the structure's order.", "The formation energy is relative to hcp Mg, orthorhombic S₈ and O₂ molecules.", "Our list of phases has no other structure of this formula, so none was compared.", "The gap in r²SCAN is typically 20 to 30% too narrow, by our tests."], "structure": {"cell": {"a": 4.912, "b": 6.978, "c": 8.241, "alpha": 92.39, "beta": 94.72, "gamma": 105.92}, "sites": [["Mg", "1a", 0, 0, 0], ["Mg", "1h", 0.5, 0.5, 0.5], ["S", "2i", 0.0032, 0.6427, 0.2661], ["S", "2i", 0.3689, 0.7506, 0.811], ["O", "2i", 0.0885, 0.8072, 0.1643], ["O", "2i", 0.1597, 0.3208, 0.6034], ["O", "2i", 0.159, 0.8596, 0.8199], ["O", "2i", 0.2175, 0.5245, 0.8624], ["O", "2i", 0.2308, 0.5571, 0.3155], ["O", "2i", 0.3969, 0.1894, 0.0633], ["O", "2i", 0.4464, 0.7294, 0.6469]], "relaxed_in": "r²SCAN", "before_relaxation": {"source": "a calculated one from the Materials Project", "space_group": "P-1", "cell": {"a": 4.902, "b": 6.944, "c": 8.214, "alpha": 92.42, "beta": 94.78, "gamma": 106.17}, "sites": [["Mg", "1a", 0, 0, 0], ["Mg", "1h", 0.5, 0.5, 0.5], ["S", "2i", 0.0059, 0.6459, 0.2675], ["S", "2i", 0.3691, 0.7495, 0.8119], ["O", "2i", 0.0908, 0.8111, 0.1666], ["O", "2i", 0.1567, 0.3188, 0.6019], ["O", "2i", 0.16, 0.8582, 0.8212], ["O", "2i", 0.2155, 0.5219, 0.8618], ["O", "2i", 0.233, 0.5605, 0.3162], ["O", "2i", 0.3973, 0.1914, 0.0621], ["O", "2i", 0.4469, 0.7291, 0.6481]]}}, "values": {"formation_energy_eV_per_atom": -1.793, "energy_above_hull_meV_per_atom": 0, "cohesive_energy_eV_per_atom": 4.54, "band_gap_eV": 6.62, "gap_is_direct": true, "least_direct_gap_eV": 6.62, "density_g_per_cm3": 2.46, "volume_Å3_per_atom": 13.51, "magnetic_order": "none", "dimensions_of_bonding": 3, "is_polar": false, "nearest_neighbours_Å": {"S–O": 1.44, "Mg–O": 2.04}, "neighbours": {"Mg1 and Mg2": "6 O at 2.04 to 2.06 Å [MgO₆ octahedron, angles 86 to 94°]", "S1 and S2": "4 O (3 at 1.44 to 1.45 and 1 at 1.63 to 1.64 Å)", "O1, O2, O3, O5, O6 and O7": "1 S at 1.44 to 1.45 Å and 1 Mg at 2.04 to 2.06 Å", "O4": "2 S at 1.63 and 1.64 Å (122° apart)"}, "lowest_mixture_of_other_formulas": [{"formula": "MgSO4", "space_group": "Cmcm", "share_of_atoms": 0.6, "formation_energy_eV_per_atom": -2.123, "structure_is_from": "the Materials Project"}, {"formula": "SO3", "space_group": "P2_1/c", "share_of_atoms": 0.4, "formation_energy_eV_per_atom": -1.117, "structure_is_from": "the Materials Project"}], "energy_above_that_mixture_meV_per_atom": -72}, "notes_on_the_results": {"notes": ["Through its 6 O, each Mg shares corners with 6 S. Through its 4 O, each S shares corners with 3 Mg and 1 S (S–O–S 122°).", "The relaxed crystal is itself among the listed phases, one from the Materials Project, and the Materials Project or the COD lists a sample in its space group.", "No moments survive from a start with parallel spins.", "The band gap is direct, at Γ."]}, "run_times": {"relaxation_and_ground_state": ["The learned potential PET-MAD, first guess at the structure, which DFT may not use (20 atoms): 10 s on 4 vCPUs (AMD EPYC).", "r²SCAN single point, 2 runs (20 atoms): 8 s (40 k-points, spin-polarised) and 14 s (160 k-points) on 16 vCPUs (AMD EPYC).", "r²SCAN relaxation (20 atoms, 40 k-points, 6 steps): 11 s on 16 vCPUs (AMD EPYC).", "r²SCAN single point with band energies, 2 runs (20 atoms, 40 k-points): 9 s (bands at 15 k-points) and 17 s (bands at 154 k-points) on 16 vCPUs (AMD EPYC).", "Together these used 16 vCPU-minutes."]}}